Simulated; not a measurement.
{"formula": "Y2MgRu", "space_group": "Pnma", "property": "Bader charges", "method": {"name": "r²SCAN, with Bader's analysis of the density", "program": "our DFT code", "known_error": "In our tests on over 100 crystals, our DFT code's and VASP's mean charges of an element differed by 0.01 e in the median, and by about 0.3 e at most, in perchlorates, where our DFT code's match a calculation with all the electrons."}, "notes": ["A Bader charge is not an oxidation state: in a salt it's usually smaller, and in an alloy it also counts how the atoms share the space.", "Our own script averages the atoms' charges, and gives any maximum of the density on a bond between two like atoms of a non-metal or metalloid to those atoms.", "Electrons between the atoms, as in an electride, count as an atom's unless the density has a maximum there."], "structure": {"cell": {"a": 7.536, "b": 7.255, "c": 7.462}, "sites": [["Y", "8d", 0.1629, 0.0036, 0.1607], ["Mg", "4c", 0.0093, 0.25, 0.4816], ["Ru", "4c", 0.3623, 0.25, 0.3638]], "relaxed_in": "r²SCAN", "starting_structure": "a calculated one from the Open Quantum Materials Database"}, "values": {"mean_charges_e": {"Y": 1.35, "Mg": 0.5, "Ru": -3.19}, "mean_basin_volumes_Å3": {"Y": 20.1, "Mg": 19.5, "Ru": 42.3}}, "ground_state": {"method": "r²SCAN", "program": "our DFT code", "energy_above_hull_meV_per_atom": 71, "magnetic_order": "none"}, "notes_on_the_results": {"notes": ["The remaining notes are on the crystal's structure and ground state.", "The crystal lies 71 meV per atom above another structure of this formula, one built by analogy with a form of Sc₂MgRu, in space group P4/mmm."]}, "run_times": {"this_property": ["Our DFT code, r²SCAN single point with Bader charges (16 atoms, 240 k-points): 28 s on 16 vCPUs (Intel Xeon)."]}}